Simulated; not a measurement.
{"material": "amorphous In₂O₃", "defect": "Se in place of O", "method": "These results are calculated by density functional theory, in the hybrid HSE06 unless a key names another functional. The film is modelled by 6 periodic cells, with no surface, which were chosen from 8 for a low energy and a wide gap. First the learned potential PET-MAD-S 1.6 quenched them from the melt at about 60 K/ps, with springs to keep hot anions from pairing. r²SCAN then aged each by keeping whichever of over 100 local disturbances lowered it, and r²SCAN+rVV10 relaxed it to zero stress. Plain r²SCAN then relaxed its atoms once more. Each site is a random O atom of a cell. The film only relaxes about the defect, and isn't melted or annealed with it, so an impurity that was there during growth may be bonded otherwise. Our plane-wave PAW DFT code relaxed each charge at fixed volume and spin, first in r²SCAN (500 eV) from distorted starts and from the neighbouring charges' structures, and then in HSE06 (450 eV) from the best of those, at the k-point (¼, ¼, ¼), with Γ too for the band edges. Spin–orbit coupling and zero-point motion are left out. Charged cells have Kumagai and Oba's correction, and vertical levels that of Gake et al., both in our own code, with the film's dielectric constants from perturbation theory in r²SCAN, at Γ in one to three of its cells.", "known_error": "In our tests, mostly on vacancies, H and main-group guests in oxides and nitrides, a site's thermodynamic level in HSE06 moved by 0.05 eV in VASP at the same structures (root mean square), by 0.2 in a cell four times as large, and by 0.2 with 60% more starts, which moved a mean of six sites by 0.1. Most hardly moved, and a few by 1 eV or more. Those starts moved HSE06's vertical levels by 0.4 eV, and formation energies in both HSE06 and r²SCAN by 0.2, apart from two sites in Si₃N₄. Where we compared them, HSE06's gaps of such cells lay from about 1.5 eV under measured ones (SiO₂ and AlN) to about 1 over (Nb₂O₅), so whether a level near an edge is in a real film's gap isn't settled.", "check_against_measurements": "In HSE06, eleven vertical levels in amorphous oxides were 0.9 eV from measured absorption, photoemission and detrapping energies (root mean square), which misses our bar of 0.6, though an absorption also has the attraction that these leave out. The error in a change was 1.2 eV, against 2.1 for predicting none. HSE06's thermodynamic levels in two silicate glasses failed against redox potentials in melts: under 80% of pairs were in order, and changes were worse than predicting none. A melt compensates each charge and these cells don't, and the errors follow the defect's charge, by about 1 eV for each unit.", "definitions": "A level is the Fermi level at which two relaxed charges are equal in energy, whatever barrier lies between them. A vertical level keeps the atoms of its first charge, and has no attraction between electron and hole. Each method's edges are its own highest filled and lowest empty levels of the same cell with nothing added. They can be tail states, and they and the film's own traps can lie on the miscoordinated atoms that a fast quench leaves. U is the level at which a charge gains an electron less that at which it loses one. It is given only at sites where every carrier is on or beside the defect, so its mean needn't be the difference of the mean levels. A carrier counts as spread if under about half of it lies in a sphere of 15 atoms' volume. So small a cell can't hold a shallow, hydrogen-like state. A state with no unpaired electron is spin-restricted. Each method has its own state of each charge, which is the lowest that it found, except that one with a spread carrier has to be 0.7 eV lower to count, and one with a carrier trapped elsewhere 0.5 eV. Charges that weren't tried can be lower, as the film itself can trap further carriers. A bond is any contact within 0.45 Å of the covalent radii's sum that no third atom bridges at over 80°. Formation energies have the Fermi level at the method's own valence edge, and exchange atoms with trigonal Se and O₂ molecules. They leave out what the glass itself gained, where undoing the defect shows a gain. An atom's spin or share is that in its Voronoi cell.", "charges_tried": ["+2", "+1", "0", "−1"], "site": "4 of 6", "place_angstrom": [5.12, 10.16, 11.28], "bonds_of_the_O_that_was_there_in_r2scan": "In at 2.14, In at 2.18, In at 2.28, In at 2.33 Å", "the_host_cells_atoms_by_number_of_bonds_in_r2scan": {"In": {"5": 16, "6": 25, "7": 1}, "O": {"3": 15, "4": 48}}, "structure_before_relaxing_made_from_the_r2scan_host": {"lattice_angstrom": [[11.065, -0.025, -0.082], [-0.024, 11.405, -0.085], [-0.082, -0.088, 11.053]], "positions_angstrom": {"In1": [8.84, 1.53, 5.08], "In2": [5.05, 3.74, 8.71], "In3": [10.46, 8.5, 9.75], "In4": [7.04, 4.01, 0.15], "In5": [0.55, 2.25, 2.66], "In6": [8.77, 4.31, 2.78], "In7": [9.03, 1.55, -0.04], "In8": [5.13, 9.48, 7.34], "In9": [0.95, 8.67, 1.76], "In10": [2.78, 7.56, 5.02], "In11": [10.3, 5.1, -0.12], "In12": [3.5, 0.3, 2.47], "In13": [4.04, 6.33, 2.35], "In14": [6.45, 11.08, 4.79], "In15": [0.79, 10.84, 4.86], "In16": [10.57, 0.5, 8.07], "In17": [8.68, 9.42, 6.64], "In18": [0.68, 5.56, 2.95], "In19": [6.05, 3.69, 5.42], "In20": [9.14, 5.66, 5.47], "In21": [1.12, 0.3, 11.08], "In22": [3.44, 1.23, 5.98], "In23": [7.94, 6.73, 8.48], "In24": [7.13, 9.77, 10.16], "In25": [9.36, 10.49, 2.14], "In26": [3.61, 3.4, 1.03], "In27": [8.83, 3.24, 8.22], "In28": [1.51, 9.59, 7.67], "In29": [0.26, 3.2, 5.63], "In30": [6.09, 9.17, 1.9], "In31": [4.16, 6.69, 7.74], "In32": [2.34, 1.89, 8.66], "In33": [6.37, 7.32, 4.93], "In34": [6.74, 1.19, 2.37], "In35": [3.03, 4.42, 5.59], "In36": [4.85, 0.81, 10.42], "In37": [8.91, 7.4, 1.44], "In38": [6.61, 1.07, 7.85], "In39": [2.28, 6.29, -0.33], "In40": [5.52, 6.6, 10.56], "In41": [0.46, 5.95, 7.73], "In42": [3.27, 9.35, 10.58], "O43": [2.46, 5.11, 1.43], "O44": [6.79, 9.26, 5.71], "O45": [5.92, 10.83, 8.83], "O46": [1.77, 0.32, 7.19], "O47": [2.2, 1.81, 1.49], "O48": [1.46, 8.16, 10.7], "O49": [3.85, 5.66, 9.51], "O50": [8.24, 0.14, 3.56], "O51": [5.25, 4.88, 1.05], "O52": [11.07, 9.81, 3.15], "O53": [3.38, 8.84, 8.47], "O54": [11.06, 6.64, 1.18], "O55": [1.44, 3.82, 3.94], "O56": [8.21, 5.45, 1.16], "O57": [10.47, 10.43, 6.42], "O58": [7.01, 3.02, 7.22], "O59": [8.24, 7.32, 6.39], "O60": [6.63, 5.13, 9.47], "O61": [3.58, 2.87, 10.08], "O62": [9.71, 6.15, 3.46], "O63": [7.8, 11.31, 0.62], "O64": [2.48, 11.9, 4.15], "O65": [3.86, 5.81, 4.33], "O66": [0.76, 5.15, 9.63], "O67": [1.99, 7.34, 3.07], "O68": [10.56, 0.79, 1.21], "O69": [7.02, 8.07, 0.27], "O70": [0.31, 10.41, 9.38], "O71": [11.19, 5.28, 5.73], "O72": [10.65, 3.9, 1.74], "O73": [10.04, 2.18, 6.87], "O74": [2.97, 0.06, 9.98], "O75": [0.15, 7.96, 7.95], "O76": [4.93, 11.21, 6.18], "O77": [8.68, 1.02, 8.98], "O78": [7.92, 2.69, 1.58], "O79": [5.33, 7.76, 3.17], "O80": [4.01, 7.57, 0.57], "O81": [4.88, 1.68, 1.44], "O82": [0.49, 1.75, 9.63], "O83": [9.27, 5.19, 7.66], "O84": [5.41, 10.93, 2.96], "O85": [4.22, 2.85, 4.88], "O86": [8.98, 3.46, 10.27], "O87": [7.91, 0.17, 6.43], "O88": [4.85, 4.81, 6.9], "O89": [4.44, 1.85, 7.85], "O90": [9.27, 6.75, 10.09], "O91": [8.03, 8.84, 2.69], "O92": [10.06, 9.13, 0.68], "O93": [2.37, 6.24, 6.73], "O94": [9.25, 3.55, 4.64], "O95": [10.9, 1.33, 4.36], "O96": [4.63, 7.86, 6.05], "O97": [5.95, 7.7, 8.6], "O98": [6.3, 2.27, 9.95], "O99": [6.77, 1.96, 4.41], "O100": [7.1, 5.35, 4.65], "O101": [8.53, 9.07, 8.74], "O102": [2.01, 3.03, 6.82], "O103": [2.29, 10.34, 1.26], "O104": [1.96, 9.29, 5.66], "Se105": [5.12, 10.16, 11.28]}}, "gap_in_hse06_ev": 2.11, "gap_in_r2scan_ev": 1.12, "levels": [{"charges": "+2/+1", "above_valence_edge_in_hse06_ev": 2.19, "below_conduction_edge_in_hse06_ev": -0.08, "above_valence_edge_in_r2scan_ev": 1.16, "notes_on_hse06": ["Here it lies above the conduction edge, so charge +1 is at best metastable."]}, {"charges": "+1/0", "above_valence_edge_in_hse06_ev": 0.98, "below_conduction_edge_in_hse06_ev": 1.13, "above_valence_edge_in_r2scan_ev": 0.46}, {"charges": "0/−1", "above_valence_edge_in_hse06_ev": null, "below_conduction_edge_in_hse06_ev": null, "notes_on_hse06": ["Here there is no value, as a carrier is spread over the cell at charge −1."]}, {"charges": "+2/0", "above_valence_edge_in_hse06_ev": 1.59, "below_conduction_edge_in_hse06_ev": 0.53, "above_valence_edge_in_r2scan_ev": 0.81}], "vertical_levels": [{"from_charge": "+1", "to_charge": "+2", "above_valence_edge_in_hse06_ev": -0.07, "below_conduction_edge_in_hse06_ev": 2.18, "notes_on_hse06": ["Here it lies within the valence band."]}, {"from_charge": "+1", "to_charge": "0", "above_valence_edge_in_hse06_ev": 2.36, "below_conduction_edge_in_hse06_ev": -0.25, "notes_on_hse06": ["Here it lies within the conduction band."]}, {"from_charge": "0", "to_charge": "+1", "above_valence_edge_in_hse06_ev": 0.0, "below_conduction_edge_in_hse06_ev": 2.11}], "u_by_charge_in_hse06_ev": {"+1": -1.21}, "states_in_hse06": [{"charge": "+2", "unpaired_electrons": 0, "carriers": "on or beside the defect", "lowest_of_the_charges_tried_at_fermi_levels": "below 1.59 eV", "formation_energy_in_r2scan_ev": 2.32, "correction_included_in_hse06_ev": 0.66, "bonds_of_the_added_Se": "O at 1.81, In at 2.51, In at 2.61, In at 2.76 Å", "new_bonds_between_anions": ["O69–Se105 at 1.81 Å"], "unpaired_electrons_tried_in_either_method": [0, 2], "starts": {"HSE06": 1, "r²SCAN": 12}, "largest_force_ev_per_angstrom": 0.014, "relaxed_positions_of_atoms_that_moved_over_0.15_angstrom": {"In5": [0.71, 2.19, 2.74], "In6": [8.9, 4.25, 2.72], "In7": [9.5, 1.8, 0.14], "In21": [1.3, 0.23, 11.09], "In24": [7.86, 10.65, 9.79], "In30": [6.34, 9.14, 2.38], "In32": [2.18, 2.25, 8.66], "In33": [6.29, 7.26, 5.12], "In36": [4.75, 1.08, 10.21], "In37": [9.07, 7.32, 1.44], "In38": [6.3, 1.14, 7.6], "In40": [5.36, 6.33, 10.58], "In42": [3.25, 9.18, 10.58], "O45": [5.95, 11.03, 8.88], "O46": [1.76, 0.43, 7.34], "O47": [2.35, 1.77, 1.55], "O54": [11.17, 6.51, 1.1], "O56": [8.34, 5.41, 1.08], "O63": [8.12, 11.56, 0.68], "O68": [10.83, 0.71, 1.31], "O69": [6.82, 7.74, 0.34], "O72": [10.68, 3.68, 1.62], "O74": [3.16, -0.16, 10.16], "O77": [8.93, 0.89, 9.24], "O79": [5.37, 7.67, 3.28], "O80": [3.89, 7.4, 0.57], "O81": [4.99, 1.54, 1.32], "O82": [0.54, 1.75, 9.79], "O89": [4.27, 1.95, 7.9], "O91": [8.28, 8.76, 2.69], "O98": [6.29, 2.4, 9.8], "O101": [8.63, 9.14, 8.63], "O102": [1.89, 3.16, 6.82], "O103": [2.44, 10.22, 1.31], "Se105": [5.99, 9.24, 10.95]}}, {"charge": "+1", "unpaired_electrons": 1, "carriers": "on or beside the defect", "formation_energy_in_r2scan_ev": 3.48, "correction_included_in_hse06_ev": 0.24, "bonds_of_the_added_Se": "In at 2.54, In at 2.66, In at 2.68, In at 2.83 Å", "atoms_with_most_spin": [{"atom": "Se105", "spin": 0.53}, {"atom": "O45", "spin": 0.27, "from_the_added_atom_angstrom": 2.4, "bonds": "In at 2.10, In at 2.14, In at 2.19 Å"}], "unpaired_electrons_tried_in_either_method": [1], "starts": {"HSE06": 1, "r²SCAN": 16}, "largest_force_ev_per_angstrom": 0.006, "relaxed_positions_of_atoms_that_moved_over_0.15_angstrom": {"In2": [5.12, 3.83, 8.6], "In3": [10.57, 8.37, 9.68], "In7": [9.17, 1.62, -0.04], "In8": [5.27, 9.43, 7.49], "In14": [6.3, 11.23, 4.96], "In22": [3.34, 1.15, 6.31], "In24": [7.81, 9.67, 10.32], "In26": [3.63, 3.45, 1.4], "In29": [0.11, 3.32, 5.54], "In30": [6.31, 9.14, 2.12], "In32": [1.83, 3.05, 8.99], "In33": [6.28, 7.27, 5.04], "In36": [4.25, 1.29, 10.11], "In38": [6.82, 0.92, 8.1], "In41": [0.5, 5.83, 7.55], "In42": [3.11, 9.28, 10.51], "O45": [6.3, 10.54, 8.99], "O46": [1.56, 0.3, 7.02], "O58": [6.88, 2.91, 7.33], "O61": [3.3, 3.12, 10.45], "O62": [9.56, 6.14, 3.36], "O63": [8.0, 11.38, 0.65], "O64": [2.64, 11.8, 4.32], "O66": [0.84, 4.97, 9.62], "O71": [11.1, 5.47, 5.45], "O74": [2.79, -0.08, 9.88], "O75": [0.36, 7.82, 7.98], "O76": [5.05, 11.43, 6.68], "O81": [4.84, 1.8, 1.72], "O85": [4.1, 2.78, 5.23], "O89": [3.75, 2.22, 8.14], "O90": [9.37, 6.65, 9.96], "O91": [8.21, 8.85, 2.78], "O92": [9.79, 9.17, 0.46], "O98": [6.07, 2.3, 9.86], "O101": [8.66, 8.9, 8.61], "O102": [1.51, 3.73, 7.06], "Se105": [5.24, 10.5, 11.17]}}, {"charge": "0", "unpaired_electrons": 0, "lowest_of_the_charges_tried_at_fermi_levels": "above 1.59 eV", "formation_energy_in_r2scan_ev": 3.94, "bonds_of_the_added_Se": "In at 2.47, In at 2.53, In at 2.60, In at 2.73, In at 2.84 Å", "unpaired_electrons_tried_in_either_method": [0], "starts": {"HSE06": 2, "r²SCAN": 10}, "largest_force_ev_per_angstrom": 0.025, "relaxed_positions_of_atoms_that_moved_over_0.15_angstrom": {"In24": [7.37, 9.86, 10.14], "In28": [1.42, 9.59, 7.49], "In30": [6.3, 9.1, 2.13], "In36": [4.69, 1.12, 10.29], "In37": [8.93, 7.44, 1.29], "In40": [5.49, 6.78, 10.5], "In42": [2.85, 9.42, 10.32], "O45": [6.06, 10.76, 8.77], "O48": [1.38, 8.03, 10.67], "O53": [3.29, 8.87, 8.32], "O62": [9.78, 6.07, 3.57], "O74": [2.84, 0.21, 9.9], "O79": [5.46, 7.63, 3.19], "O91": [8.23, 8.81, 2.71], "O98": [6.27, 2.42, 9.99], "O103": [2.06, 10.38, 1.14], "Se105": [4.95, 10.21, 11.36]}}, {"charge": "−1", "unpaired_electrons": 1, "carriers": "some spread over the cell", "bonds_of_the_added_Se": "In at 2.47, In at 2.53, In at 2.60, In at 2.74, In at 2.84 Å", "atoms_with_most_spin": [{"atom": "In17", "spin": 0.02, "from_the_added_atom_angstrom": 6.1, "bonds": "O at 2.07, O at 2.10, O at 2.13, O at 2.15, O at 2.32 Å"}], "unpaired_electrons_tried_in_either_method": [1], "starts": {"HSE06": 4, "r²SCAN": 12}, "largest_force_ev_per_angstrom": 0.023, "relaxed_positions_of_atoms_that_moved_over_0.15_angstrom": {"In24": [7.37, 9.86, 10.14], "In28": [1.41, 9.59, 7.49], "In30": [6.31, 9.11, 2.14], "In36": [4.69, 1.11, 10.29], "In40": [5.49, 6.77, 10.51], "In42": [2.85, 9.42, 10.32], "O45": [6.06, 10.77, 8.78], "O48": [1.37, 8.02, 10.66], "O53": [3.28, 8.87, 8.32], "O74": [2.84, 0.2, 9.9], "O79": [5.45, 7.64, 3.2], "O91": [8.23, 8.81, 2.72], "O98": [6.27, 2.42, 9.98], "O103": [2.06, 10.37, 1.14], "Se105": [4.94, 10.2, 11.36]}}]}